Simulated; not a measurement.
{"formula": "YVO4", "space_group": "I4_1/amd", "property": "point defect", "of": {"defect": "Zr on Y's site"}, "method": {"name": "r²SCAN supercell at one k-point, searched from several starting structures in PBEsol, corrected for its size, and set against HSE06's band edges, with the energies of the states that are stable or nearly so from a larger supercell of 96 atoms", "program": "VASP 6.6.1, with our DFT code for the band edges and the permittivity, and pydefect 0.10.1 for the correction", "known_error": "Twenty donors' levels were 0.15 eV from measured ones on average, but the seven deeper than 0.1 eV were 0.4 off and the worst 1.4; formation energies were 0.5 eV off for Schottky and Frenkel pairs, nearly all in halides, and a like calculation of neutral oxygen vacancies was 0.8 eV off; those tests had no larger supercell."}, "notes": ["Charges from +2 to −1 were calculated, in a supercell of 48 atoms whose images lie 9.5 Å apart. There, at one mean-value k-point, away from Γ, VASP relaxed twelve defect structures with PBEsol, and then, with r²SCAN, the best at each charge that the defect held. A relaxation stops, often at its first step in the second functional, once it is predicted to gain under 4 meV more in the first or 8 meV in the second, and that gain is counted. One that runs out of steps may have up to 50 meV left. The size correction (after Kumagai and Oba) uses a static permittivity of 9.3 to 14.9 by axis.", "Only the nearest neighbours are listed, so longer bonds may be left out. In such a compound of V, HSE06's gap may be too wide as well as too narrow, and the levels' depths err with it. The edges' error also passes into the formation energies of charged states, and of those with a shallow or localised carrier.", "The remaining notes are on the crystal's structure and ground state.", "In our tests on thirteen oxides of pentavalent V, the gap in r²SCAN was from 13% narrower than the measured one to 30% wider, and more often wider."], "caution": "Some of these results are doubtful; see the notes after them.", "structure": {"origin_choice": 2, "cell": {"a": 7.129, "c": 6.284}, "sites": [["Y", "4a", 0, 0.75, 0.125], ["V", "4b", 0, 0.25, 0.375], ["O", "16h", 0, 0.066, 0.2014]], "relaxed_in": "r²SCAN", "starting_structure": "a measured one from the Crystallography Open Database"}, "values": {"host_band_gap_eV": 4.49, "stable_charges": [1, 0], "further_charges_may_be_stable": true, "transition_levels": [{"charges": "+1/0", "above_valence_band_eV": 3.63, "below_conduction_band_eV": 0.86, "kind": "electron localised at the defect"}], "formation_energy_with_fermi_level_at_valence_band_top_eV": {"+1": -3.06, "0": 0.57}, "formation_energy_with_fermi_level_in_mid_gap_eV": -0.81, "growth_for_these_energies": {"favours_the_defect": "most", "chemical_potentials_from_elements_at_0_K_eV": {"Zr": -7.33, "Y": -7.99}, "in_equilibrium_with": ["solid V₉O₁₇", "solid V₆O₁₃ from the Materials Project", "solid ZrO₂ from the Materials Project"]}, "unpaired_electrons": {"+1": 0, "0": 1}, "capture_of_a_carrier": {"charge_before": 0, "captures": "hole", "zero_phonon_line_eV": 3.63, "relaxation_energy_eV": 1.01, "mean_phonon_energy_meV": 76, "huang_rhys_factor": 13.3, "classical_barrier_to_nonradiative_capture_eV": 1.69, "emission_peak_if_radiative_eV": 2.62, "emission_width_at_300_K_eV": 0.69}}, "ground_state": {"method": "r²SCAN", "program": "our DFT code", "energy_above_hull_meV_per_atom": 0, "magnetic_order": "none"}, "notes_on_the_results": {"notes": ["Aligned by the mean electrostatic potential, HSE06's valence-band top lies 0.69 eV below r²SCAN's, and its conduction-band bottom 0.50 eV above r²SCAN's, whose gap is 3.30 eV with the supercell's settings. Unless it is said below, a deep level stays put while those edges move, so its depth changes by that edge's shift.", "With r²SCAN, VASP also relaxed the states that are stable or nearly so in a larger supercell, of 96 atoms whose images lie 11.9 Å apart, and corrected them likewise. That changed their energies by −0.02 eV at +1 and +0.04 eV at 0 with the electron trapped. The results include those changes, while the structures, the relaxation that follows a capture and any other state's energy are the first cell's. Counting from the valence-band top, the first cell alone gave (+1/0) at 3.57 eV.", "At the level (+1/0) the electron is localised on a single V (one with 4 O neighbours). Its energy is taken from the orbital that it fills, in the distorted cell with that orbital empty, since r²SCAN would spread it out, and moves with the conduction-band bottom from r²SCAN to HSE06. It isn't known whether the defect can turn negative, since no starting structure put a second electron into the first one's distortion.", "At a charge of +1, it has 8 O at 2.17 to 2.33 Å, where Y had 8 O at 2.30 to 2.43 Å. At a charge of 0 the defect has the localised electron. 78% of its orbital is on one V. The V's 4 bonds to O, of 1.72 Å, lengthen by between 0.02 and 0.10 Å.", "At a charge of 0 the defect can capture a hole from the valence-band top, which frees 3.63 eV. The atoms then move, by 1.7 amu^½ Å in mass-weighted distance, and give 1.01 eV to phonons, so the emission peaks at 2.62 eV. Of that relaxation, 0.35 eV is the correction for the cell's size, mostly for the ions' polarisation beyond it. The motion and its forces are only those within the cell. By the forces that set off that motion, the phonons' mean energy is 76 meV, and so the Huang–Rhys factor is 13. That makes the band 0.65 eV wide at half its height in the cold, and 0.69 eV at 300 K. The two states' parabolas cross 1.7 eV up, which is the classical barrier to capture without light. Any error in HSE06's gap passes into these energies. Stiff modes rule the phonons' mean energy, so the Huang–Rhys factor is a lower bound. This isn't the light of a transition within Zr's own d or f shells, which wasn't calculated. In our tests in GaN, this method's emission peaks were 0.15 to 0.9 eV too low.", "Where Zr has a partly filled d or f shell, its levels are less sure, since r²SCAN misplaces such a shell. At a charge of −1 the extra electrons spread widely from each of the search's usual starting structures that settled in PBEsol, whose conduction band lies too low. So three distorted starting structures were relaxed again at a k-point where that band lies 0.44 eV higher. None gave a settled structure with those electrons localised in the gap. A DX centre isn't ruled out.", "By this method an electron also traps itself in the perfect crystal, by 0.39 eV, so no more than the rest of its depth binds it to the defect.", "O₂ is taken as no richer than at 1000 K and 1 bar, and all else is at 0 K. With the Fermi level less than 3.06 eV above the valence-band top its energy is below zero, so it would form until it had pushed the Fermi level back.", "The remaining notes are on the crystal's structure and ground state.", "Only estimates put some other structures of this formula higher, so one may still be lower. They rest on stored DFT results in our DFT code's r²SCAN and our DFT code's r²SCAN+rVV10, shifted by a fit to the scale of our DFT code's r²SCAN. Only the shift depends on structures that a learned potential relaxed."]}, "run_times": {"this_property": ["Our DFT code, r²SCAN single point (12 atoms, 4×4×4 k-mesh): 3 s on 4 vCPUs (Intel Xeon 6975P-C).", "Our DFT code, HSE06 single point with band energies (12 atoms, 32 k-points, bands at 1 k-point): 10 s on 16 vCPUs (AMD EPYC 9R45).", "Our DFT code, r²SCAN single point with band energies (12 atoms, 5×5×5 k-mesh, bands at 4 k-points): 7 s on 4 vCPUs (Intel Xeon 6975P-C).", "Our DFT code, r²SCAN DFPT Γ-point phonons, permittivity and Born charges with their ground state (12 atoms, 4×4×4 k-mesh, further k-points of its own for the field's response): 44 s on 4 vCPUs (Intel Xeon).", "pydefect, finite-size charge corrections, 18 runs: 2 to 4 s each on 4 vCPUs, summing to 46 s.", "Its runs, timed or not, include those on the perfect crystal, and any on an element, but not those behind its hull of competing phases."]}}